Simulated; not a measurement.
{"formula": "BaAgAuBi2", "space_group": "P2_1/m", "property": "Mössbauer parameters", "of": {"nucleus": "197Au"}, "method": {"name": "r²SCAN+rVV10", "program": "dft", "known_error": "Those of linear gold(I) were 11 to 38% too small, and those of square-planar gold(III) up to 1.9 mm/s off, most of all where the measured one is near zero."}, "notes": ["Spin–orbit coupling is left out, which can move the gradients at and beside Au and Bi. In our tests it moved some heavy elements' by next to nothing, and Bi's in Bi₂Se₃ by over half."], "values": {"sites": {"Au": {"isomer_shift_mm_per_s": null, "quadrupole_splitting_mm_per_s": 0.82, "Vzz_1e21_V_per_m2": 7.66, "asymmetry": 0.14, "Vzz_axis": "at 78° to its shortest bond (to Bi)"}}}, "structure": {"cell": {"a": 5.081, "b": 4.876, "c": 11.518, "beta": 91.23}, "sites": [["Ba", "2e", 0.2286, 0.25, 0.2391], ["Ag", "2e", 0.2506, 0.25, 0.6365], ["Au", "2e", 0.8275, 0.25, 0.0016], ["Bi", "2e", 0.3186, 0.25, 0.8788], ["Bi", "2e", 0.7475, 0.25, 0.5031]], "relaxed_in": "r²SCAN+rVV10", "starting_structure": "a calculated one, made by putting other elements into a structure from the Materials Project or the Crystallography Open Database and relaxing it with the learned potential PET-OMat"}, "ground_state": {"method": "r²SCAN+rVV10", "program": "dft", "energy_above_hull_meV_per_atom": 52, "magnetic_order": "none"}, "notes_on_the_results": {"notes": ["The parameters are for atoms at rest. Velocities are for the γ ray of 77.3 keV. The splitting has the sign of eQVzz, for the ground level's tabulated quadrupole moment Q of +547 mb (Stone, IAEA, INDC(NDS)-0833, 2021).", "At Au the isomer shift comes out as +1.52 mm/s.", "By Löwdin's projections in the DFT code, Au's d orbitals hold 9.71 electrons, and dxy + dx²−y² − (dxz + dyz)/2 − dz² is −0.02, with z along the axis of Vzz. These counts move charge from anions to cations, so they compare only between sites with like neighbours, and to about 0.03 electron. A positive imbalance makes Vzz more positive, but uneven p orbitals, which aren't counted, often outweigh it.", "The isomer shift is against a source in Pt, from the density at the nucleus by a straight line that is fitted to the measured shifts of 12 sites. It misses those by nearly a fifth of their range, so the shift isn't given as a value."]}, "run_times": {"this_property": ["r²SCAN+rVV10 single point with electric field gradients (10 atoms, 1,408 k-points): 73 s on 16 vCPUs (Intel Xeon).", "r²SCAN+rVV10 single point with electric field gradients on a coarser k-mesh as a check (10 atoms, 648 k-points): 92 s on 4 vCPUs (Intel Xeon).", "r²SCAN+rVV10 single point (10 atoms, 294 k-points): 32 s on 16 vCPUs (AMD EPYC).", "Together these used 34 vCPU-minutes."]}}